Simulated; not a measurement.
{"formula": "YScMg3", "space_group": "P-1", "property": "electric field gradients and quadrupole couplings", "method": {"name": "r²SCAN", "program": "dft", "known_error": "In our tests on 74 crystals, none a known magnet or with a U, 83 quadrupole couplings lay typically 10% from the measured ones, but small ones can be far off, and in four salts with nearly degenerate d orbitals Fe's Mössbauer splittings were mostly 1.6 to 3 times too large."}, "notes": ["The gradients are for atoms at rest. Vzz is the tensor's principal value of largest size. A coupling is the size of eQVzz/h, for the isotope's tabulated quadrupole moment Q (Stone, IAEA, INDC(NDS)-0833, 2021). A site's number counts its element's sites in the structure's order.", "The gradients are those of the magnetic state, whose order, uneven filling of the orbitals or slight distortion can give a site a gradient or an asymmetry that the structure's symmetry forbids. Where it makes a site's atoms differ, the largest is given. An NQR line leaves out the hyperfine field of that order, which would split it."], "caution": "Some of these results are doubtful; see the notes after them.", "values": {"sites": {"Y": {"Vzz_1e21_V_per_m2": -2.54, "asymmetry": 0.57}, "Sc": {"Vzz_1e21_V_per_m2": -0.51, "asymmetry": 0.68, "Vzz_axis": "at 67° to its shortest bond (to Mg)", "isotope": "45Sc", "quadrupole_coupling_size_MHz": 2.73, "highest_NQR_line_MHz": 0.556}, "Mg1": {"Vzz_1e21_V_per_m2": 0.26, "asymmetry": 0.81, "isotope": "25Mg", "quadrupole_coupling_size_MHz": 1.27, "highest_NQR_line_MHz": 0.347}, "Mg2": {"Vzz_1e21_V_per_m2": -0.71, "asymmetry": 0.66, "isotope": "25Mg", "quadrupole_coupling_size_MHz": 3.43, "highest_NQR_line_MHz": 0.959}, "Mg3": {"Vzz_1e21_V_per_m2": 0.43, "asymmetry": 0.82, "isotope": "25Mg", "quadrupole_coupling_size_MHz": 2.08, "highest_NQR_line_MHz": 0.568}}}, "structure": {"cell": {"a": 6.031, "b": 6.4, "c": 7.039, "alpha": 73.99, "beta": 73.63, "gamma": 89.64}, "sites": [["Y", "2i", 0.2221, 0.3979, 0.331], ["Sc", "2i", 0.3634, 0.8334, 0.93], ["Mg", "2i", 0.0244, 0.975, 0.255], ["Mg", "2i", 0.2215, 0.3726, 0.8539], ["Mg", "2i", 0.3662, 0.8142, 0.4719]], "relaxed_in": "r²SCAN", "starting_structure": "a calculated one from the Alexandria database"}, "ground_state": {"method": "r²SCAN", "program": "dft", "energy_above_hull_meV_per_atom": 80, "magnetic_order": "ferromagnetic", "kind_of_order_is_decided_in_this_method": false}, "notes_on_the_results": {"notes": ["At Y, Mg1, Mg2 and Mg3, a coarser mesh of k-points may change the gradient by up to a quarter, or by 0.04 × 10²¹ V/m² where it is small.", "Where the asymmetry is near 1, Vzz's sign and axis say little.", "The remaining notes are on the crystal's structure and ground state.", "The magnetic order is undecided, since the lowest states are too close to rank with confidence. DFT often gives a metal weak moments that the real one lacks, so this one's may not be real."]}, "run_times": {"this_property": ["r²SCAN single point with electric field gradients, 2 runs (10 atoms, spin-polarised): 3.0 min (770 k-points) and 5.9 min (1,680 k-points) on 16 vCPUs (AMD EPYC)."]}}